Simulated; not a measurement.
{"formula": "Ti3Pd4Cu2", "space_group": "C2/c", "property": "electric field gradients and quadrupole couplings", "method": {"name": "r²SCAN", "program": "our DFT code", "known_error": "In our tests on 74 crystals, 83 quadrupole couplings of various elements lay typically 10% from the measured ones, and within 25% four times in five, though small ones can be far off."}, "notes": ["The gradients are for atoms at rest. Vzz is the tensor's principal value of largest size. A coupling is the size of eQVzz/h, for the isotope's tabulated quadrupole moment Q (Stone, IAEA, INDC(NDS)-0833, 2021). A site's number counts its element's sites in the structure's order."], "caution": "Some of these results are doubtful; see the notes after them.", "values": {"sites": {"Ti1": {"Vzz_1e21_V_per_m2": 1.01, "asymmetry": 0.26, "isotope": "49Ti", "quadrupole_coupling_size_MHz": 6.05, "highest_NQR_line_MHz": 1.29}, "Ti2": {"Vzz_1e21_V_per_m2": -1.49, "asymmetry": 0.79, "isotope": "49Ti", "quadrupole_coupling_size_MHz": 8.87, "highest_NQR_line_MHz": 1.77}, "Pd1": {"Vzz_1e21_V_per_m2": 6.82, "asymmetry": 0.62, "isotope": "105Pd", "quadrupole_coupling_size_MHz": 109, "highest_NQR_line_MHz": 30.6}, "Pd2": {"Vzz_1e21_V_per_m2": -4.63, "asymmetry": 0.98, "isotope": "105Pd", "quadrupole_coupling_size_MHz": 73.9, "highest_NQR_line_MHz": 19.6}, "Cu": {"Vzz_1e21_V_per_m2": 1.96, "asymmetry": 0.79, "Vzz_axis": "at 82° to its shortest bond (to Cu)", "isotope": "63Cu", "quadrupole_coupling_size_MHz": 10.4, "highest_NQR_line_MHz": 5.73}}}, "structure": {"cell": {"a": 12.508, "b": 9.121, "c": 4.642, "beta": 99.62}, "sites": [["Ti", "4e", 0, 0.1267, 0.25], ["Ti", "8f", 0.1705, 0.376, 0.0792], ["Pd", "8f", 0.0603, 0.373, 0.5313], ["Pd", "8f", 0.2113, 0.1209, 0.3636], ["Cu", "8f", 0.1031, 0.1265, 0.8087]], "relaxed_in": "r²SCAN", "starting_structure": "a calculated one from the Alexandria database"}, "ground_state": {"method": "r²SCAN", "program": "our DFT code", "energy_above_hull_meV_per_atom": 54, "magnetic_order": "none"}, "notes_on_the_results": {"notes": ["By Löwdin's projections, Cu's d orbitals hold 9.68 electrons, and dxy + dx²−y² − (dxz + dyz)/2 − dz² is 0.00, with z along the axis of Vzz. These counts move charge from anions to cations, so they compare only between sites with like neighbours, and to about 0.03 electron. A positive imbalance makes Vzz more positive, but uneven p orbitals, which aren't counted, often outweigh it.", "The gradient at Pd1 and Pd2 is what is left of large parts that cancel. In our repeats of gradients over 0.3 × 10²¹ V/m² that passed our other checks, our DFT code's and VASP's sizes differed by over a quarter at 3 of 36 sites of Pd and 12 of 55 of Pt.", "At Ti1, Ti2, Pd1 and Pd2, a coarser mesh of k-points may change the gradient by up to a quarter, or by 0.04 × 10²¹ V/m² where it is small.", "Where the asymmetry is near 1, Vzz's sign and axis say little."]}, "run_times": {"this_property": ["Our DFT code, r²SCAN single point with electric field gradients, 2 runs (18 atoms): 16 s (384 k-points) and 88 s (768 k-points) on 16 vCPUs.", "Our DFT code, r²SCAN single point (18 atoms, 384 k-points): 67 s on 16 vCPUs (Intel Xeon).", "Together these used 46 vCPU-minutes."]}}